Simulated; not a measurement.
{"formula": "CsTl2VSe4", "space_group": "I-42m", "property": "refractive index and optical absorption", "method": {"name": "r²SCAN+rVV10 by independent particles, moved to HSE06's gap, without excitons, local fields, phonons or spin–orbit coupling", "program": "dft", "known_error": "In our tests on 54 crystals with direct gaps over 1.2 eV, it missed the refractive index measured below the gap by 3% on average, while Abbe numbers were about a quarter too high, and absorption near the edge was often only half the measured."}, "notes": ["If p, d or f levels of Tl form a band edge, spin–orbit coupling mixes them, which can brighten a weak or forbidden transition, though not one that parity forbids, and can shrink the spread between polarisations.", "The onsets share the error of HSE06's gap. We have no test on such crystals, and in our tests on other compounds of early transition metals HSE06 was usually wider than the measured gap, mostly an edge of absorption, by 0.4 to 1.0 eV.", "Coordinates of k are in the reciprocal axes of the conventional cell.", "The remaining notes are on the crystal's structure and ground state.", "The gap in r²SCAN+rVV10 is typically 20 to 30% too narrow, by our tests."], "values": {"refractive_index_at_long_wavelengths": 2.67, "electronic_permittivity": 7.12, "refractive_index_at_589_nm": 3.12, "refractive_index_at_589_nm_by_polarisation": {"across c": 3.32, "along c": 2.68}, "birefringence_at_long_wavelengths": 0.367, "birefringence_at_589_nm": 0.636, "abbe_number": null, "onset_of_direct_absorption_at_1_per_μm_eV": 2.42, "onset_above_band_gap_eV": 0.02, "onset_of_direct_absorption_at_10_per_μm_eV": 2.59, "direct_absorption_at_589_nm_per_μm": 0, "efficiency_of_an_ideal_solar_cell_0.5_μm_thick_by_direct_absorption_percent": 13.8}, "structure": {"cell": {"a": 7.745, "c": 8.463}, "sites": [["Cs", "2a", 0, 0, 0], ["Tl", "4c", 0, 0.5, 0], ["V", "2b", 0, 0, 0.5], ["Se", "8i", 0.174, 0.174, 0.3514]], "relaxed_in": "r²SCAN+rVV10", "starting_structure": "a calculated one from the Open Quantum Materials Database"}, "ground_state": {"method": "r²SCAN+rVV10", "program": "dft", "energy_above_hull_meV_per_atom": 15, "magnetic_order": "none"}, "notes_on_the_results": {"notes": ["Every transition is moved up by 0.53 eV, which makes the least direct gap 2.40 eV, as in HSE06. That is also its band gap.", "The transition across r²SCAN+rVV10's least direct gap, at the zone-boundary point k = (0.5, 0.5, 0), is weak: its Kane energy 2|p|²/m is 0.67 eV, as a mean over polarisations (1.0 across c and 0.00 along c). That is summed over the 2 transitions within about 0.03 eV of the lowest. The first transition at that point whose mean Kane energy is 1 eV or more lies 0.39 eV higher.", "Some polarisation reaches 1 per μm at 2.41 eV, and at 2.56 eV all of them do, a spread of 0.15 eV. By axis, it is first reached at 2.41 eV across c and 2.56 eV along c.", "Up to 9 eV, the mean ε₂, smoothed by 0.1 eV, has peaks of 9.2 at 2.9 eV, 9.0 at 3.6 eV, 8.6 at 4.7 eV and 8.0 at 6.0 eV.", "The mean index rises by 0.9646 from 656 to 486 nm, for an Abbe number of 2.2, which doesn't count, since the crystal absorbs at or near those wavelengths.", "Sunlight (AM1.5G) offers 7.5 mA/cm² above the band gap of 2.40 eV, of which a film 500 nm thick on a mirror, with no reflection at its front, absorbs 7.1. With only the radiative loss of a perfect absorber with that gap, a film's efficiency would be 13.8%."]}, "run_times": {"this_property": ["HSE06 single point with band energies (8 atoms, 45 k-points, bands at 5 k-points): 32 s on 16 vCPUs (Intel Xeon).", "r²SCAN+rVV10 single point with independent-particle optics (8 atoms, 4×4×4 k-mesh, 106 bands, k·p interpolation between the k-points): 69 s on 4 vCPUs (Intel Xeon).", "r²SCAN+rVV10 single point with independent-particle optics (8 atoms, 4×4×4 k-mesh, 1 k-point for the optics, 21 empty bands): 40 s on 4 vCPUs (Intel Xeon).", "Together these used 16 vCPU-minutes."]}}